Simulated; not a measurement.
{"formula": "Sc10Ge3Te3", "space_group": "P-62m", "property": "Bader charges", "method": {"name": "r²SCAN, with Bader's analysis of the density", "program": "our DFT code", "known_error": "In our tests on over 100 crystals, our DFT code's and VASP's mean charges of an element differed by 0.01 e in the median, and by about 0.3 e at most, in perchlorates, where our DFT code's match a calculation with all the electrons."}, "notes": ["Sites are numbered by element in the order of the structure's list, and are given only where an element's atoms differ by 0.05 e or more.", "A Bader charge is not an oxidation state: in a salt it's usually smaller, and in an alloy it also counts how the atoms share the space.", "Our own script averages the atoms' charges, and gives any maximum of the density on a bond between two like atoms of a non-metal or metalloid to those atoms.", "Electrons between the atoms, as in an electride, count as an atom's unless the density has a maximum there.", "The values leave out spin–orbit coupling.", "The remaining notes are on the crystal's structure and ground state.", "r²SCAN can give a metal moments that are too large, or that the real one lacks, and can choose the wrong order."], "values": {"mean_charges_e": {"Sc": 1.25, "Ge": -2.28, "Te": -1.88}, "charges_of_unlike_sites_e": {"Sc1": 1.32, "Sc2": 1.17, "Sc3": 1.25}, "mean_basin_volumes_Å3": {"Sc": 14.0, "Ge": 32.6, "Te": 34.5}}, "structure": {"cell": {"a": 8.237, "c": 5.81}, "sites": [["Sc", "3f", 0.2465, 0, 0], ["Sc", "3g", 0.7531, 0, 0.5], ["Sc", "4h", "1/3", "2/3", 0.2415], ["Ge", "3f", 0.6169, 0, 0], ["Te", "3g", 0.3897, 0, 0.5]], "relaxed_in": "r²SCAN", "starting_structure": "a calculated one from the Alexandria database"}, "ground_state": {"method": "r²SCAN", "program": "our DFT code", "energy_above_hull_meV_per_atom": 56, "magnetic_order": "ferromagnetic"}, "run_times": {"this_property": ["Our DFT code, r²SCAN single point with Bader charges (16 atoms, 324 k-points, spin-polarised): 73 s on 16 vCPUs (AMD EPYC)."]}}